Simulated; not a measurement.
{"formula": "Zn3In2F8", "space_group": "C2/m", "property": "refractive index and optical absorption", "method": {"name": "r²SCAN+rVV10 by independent particles, moved to HSE06's gap, without excitons, local fields, phonons or spin–orbit coupling", "program": "dft", "known_error": "In our tests on 54 crystals with direct gaps over 1.2 eV, it missed the refractive index measured below the gap by 3% on average, while Abbe numbers were about a quarter too high, and absorption near the edge was often only half the measured."}, "notes": ["Local fields would lower the index and the absorption most for light polarised perpendicular to its layers. In our tests on four layered semiconductors, that index less the one within the layers was 0.2 to 0.6 too high, so a large birefringence may be half the real one, and a small one many times too small or of the wrong sign.", "The onsets share the error of HSE06's gap. In our tests on 31 oxides and halides of Zn, Cd, Ga, In, Ge, Sn or Sb, HSE06's gap was nearly always narrower than the measured one, by 0.55 eV on average.", "Coordinates of k are in the reciprocal axes of the conventional cell.", "The remaining notes are on the crystal's structure and ground state.", "The gap of a halide in r²SCAN+rVV10 is typically 25 to 35% too narrow, by our tests."], "structure": {"cell": {"a": 14.21, "b": 6.067, "c": 5.247, "beta": 108.76}, "sites": [["Zn", "2a", 0, 0, 0], ["Zn", "4h", 0, 0.257, 0.5], ["In", "4i", 0.3077, 0, 0.8385], ["F", "4i", 0.0761, 0, 0.399], ["F", "4i", 0.4137, 0, 0.5643], ["F", "8j", 0.0788, 0.2413, 0.8953]], "relaxed_in": "r²SCAN+rVV10", "starting_structure": "a calculated one from the Alexandria database"}, "values": {"refractive_index_at_long_wavelengths": 1.75, "electronic_permittivity": 3.07, "refractive_index_at_589_nm": 1.82, "refractive_index_at_589_nm_by_polarisation": {"nearly perpendicular to the bc plane": 1.73, "at 7° from c": 1.85, "along b": 1.89}, "birefringence_at_long_wavelengths": 0.117, "birefringence_at_589_nm": 0.162, "abbe_number": 13, "onset_of_direct_absorption_at_1_per_μm_eV": 3.74, "onset_above_band_gap_eV": 0.29, "onset_of_direct_absorption_at_10_per_μm_eV": 4.07, "direct_absorption_at_589_nm_per_μm": 0, "efficiency_of_an_ideal_solar_cell_0.5_μm_thick_by_direct_absorption_percent": 0.4}, "ground_state": {"method": "r²SCAN+rVV10", "program": "dft", "energy_above_hull_meV_per_atom": 62, "magnetic_order": "none"}, "notes_on_the_results": {"notes": ["Every transition is moved up by 0.66 eV, which makes the least direct gap 3.74 eV, as in HSE06. The band gap in HSE06 is 3.45 eV, and without phonons nothing is absorbed between the two.", "The transition across r²SCAN+rVV10's least direct gap, at a point near k = (1, 0.07, 0), is weak: its Kane energy 2|p|²/m is 0.39 eV, as a mean over polarisations. The first transition at that point whose mean Kane energy is 1 eV or more lies 0.90 eV higher.", "Some polarisation reaches 1 per μm at 3.74 eV, and at 3.83 eV all of them do, a spread of 0.10 eV. The first polarisation lies along b and the last at 50° from c, 90° apart.", "Up to 11 eV, the mean ε₂, smoothed, has a peak of 5.4 at 4.4 eV."]}, "run_times": {"this_property": ["HSE06 single point with band energies (13 atoms, 48 k-points, bands at 6 k-points): 22 s on 16 vCPUs (AMD EPYC).", "r²SCAN+rVV10 single point with independent-particle optics, 2 runs (13 atoms, 84 k-points): 29 s (1 k-point for the optics, 23 empty bands) and 5.4 min (44 empty bands) on 4 vCPUs (AMD EPYC).", "Together these used 30 vCPU-minutes."]}}